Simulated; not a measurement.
{"formula": "Ag2TiO3", "space_group": "C2/c", "property": "Seebeck coefficient against doping and temperature", "of": {"carriers": "electrons"}, "method": {"name": "Boltzmann equation at a constant relaxation time, on HSE06's bands with spin–orbit coupling, as our own script fitted them to its levels and r²SCAN's", "program": "The DFT code and BoltzTraP2 26.3.1", "known_error": "In our only tests with gaps over 1 eV in r²SCAN, on three oxides and TiCoSb, whose gaps reach 2.2 eV, it fell short of all 14 measured coefficients, typically by a third. Our checks add no k-points between the lines that a note describes, so a value can occasionally be off by several times what they show, above all where many bands cross near an edge, as in a supercell."}, "notes": ["Each mass is that of one parabolic band with as many electrons and the same conductivity or Seebeck coefficient.", "The values without an axis are for grains of all orientations side by side. In so low a symmetry the axes are the conductivity's principal ones, which are found anew at each doping and temperature.", "While one sign of carrier conducts, the coefficient depends on how the relaxation time changes with energy, and not on its length. The second set of values has scattering in proportion to the density of states, which in doped crystals missed measurements by more, nearly always falling short, and sometimes had the wrong sign.", "The highest power factor is sought among the dopings of 10¹⁷ to 10²¹ per cm³ that give the coefficient the carriers' own sign, and leave the Fermi level within 0.5 eV of the gap.", "Doping only moves the Fermi level in the static crystal's bands, which is crude at 10²¹ per cm³. Phonon drag and polarons are left out, and whether the crystal can be so doped or so heated isn't calculated.", "The remaining notes are on the crystal's structure and ground state.", "r²SCAN puts Cu's and Ag's filled d levels too high, so such a compound's gap is typically 0.8 to 1.5 eV too narrow, and can close."], "structure": {"cell": {"a": 17.148, "b": 7.708, "c": 5.001, "beta": 104.95}, "sites": [["Ag", "8f", 0.0945, 0.0939, 0.0846], ["Ag", "8f", 0.2498, 0.3721, 0.2346], ["Ti", "8f", 0.0767, 0.3785, 0.6191], ["O", "4e", 0, 0.4265, 0.25], ["O", "4e", 0, 0.7653, 0.25], ["O", "8f", 0.134, 0.1945, 0.5372], ["O", "8f", 0.1352, 0.4314, 0.9892]], "relaxed_in": "r²SCAN", "starting_structure": "a measured one from the Crystallography Open Database"}, "values": {"net_doping_per_cm3": [1e+18, 1e+19, 1e+20, 1e+21], "seebeck_coefficient_microvolt_per_K": {"300 K": [-524, -328, -152, -37], "600 K": [-622, -424, -233, -71], "900 K": [-672, -474, -278, -100]}, "seebeck_coefficient_with_scattering_by_density_of_states_microvolt_per_K": {"300 K": [-467, -271, -97, -24], "600 K": [-562, -365, -178, -41], "900 K": [-617, -419, -227, -59]}, "seebeck_coefficient_by_axis_microvolt_per_K": {"best conducting": {"300 K": [-512, -315, -159, -32], "600 K": [-626, -428, -236, -57], "900 K": [-666, -468, -271, -77]}, "second": {"300 K": [-529, -334, -136, -42], "600 K": [-606, -408, -219, -83], "900 K": [-667, -469, -277, -118]}, "third": {"300 K": [-550, -354, -181, -41], "600 K": [-654, -456, -261, -83], "900 K": [-699, -501, -303, -119]}}, "conductivity_over_relaxation_time_1e18_per_ohm_m_s": {"300 K": [0.027, 0.26, 2.5, 20], "600 K": [0.024, 0.24, 2.3, 19], "900 K": [0.021, 0.21, 2.1, 17]}, "conductivity_over_relaxation_time_by_axis_1e18_per_ohm_m_s": {"best conducting": {"300 K": [0.036, 0.35, 3.4, 29], "600 K": [0.033, 0.33, 3.3, 26], "900 K": [0.03, 0.29, 2.9, 22]}, "second": {"300 K": [0.035, 0.35, 3.2, 20], "600 K": [0.028, 0.28, 2.6, 20], "900 K": [0.024, 0.24, 2.3, 19]}, "third": {"300 K": [0.0089, 0.089, 0.95, 10], "600 K": [0.01, 0.1, 1.0, 10], "900 K": [0.01, 0.1, 1.1, 9.7]}}, "fermi_level_above_the_conduction_band_bottom_eV": {"300 K": [-0.09, -0.03, 0.05, 0.24], "600 K": [-0.25, -0.12, 0.01, 0.23], "900 K": [-0.42, -0.24, -0.05, 0.21]}, "conductivity_mass_in_electron_masses": {"300 K": [1.1, 1.1, 1.1, 1.4], "600 K": [1.2, 1.2, 1.2, 1.5], "900 K": [1.3, 1.3, 1.4, 1.6]}, "seebeck_mass_in_electron_masses": {"300 K": [1.3, 1.3, 1.3, 1.2], "600 K": [1.4, 1.4, 1.4, 1.2], "900 K": [1.3, 1.3, 1.3, 1.2]}, "highest_power_factor_over_relaxation_time_1e10_W_per_m_K2_s": {"300 K": 6.2, "600 K": 15, "900 K": 22}, "doping_at_that_power_factor_per_cm3": {"300 K": 2e+20, "600 K": 3e+20, "900 K": 4e+20}, "seebeck_coefficient_at_that_power_factor_microvolt_per_K": {"300 K": -109, "600 K": -153, "900 K": -167}, "gap_of_these_bands_eV": 2.61}, "ground_state": {"method": "r²SCAN", "program": "dft", "energy_above_hull_meV_per_atom": 9, "magnetic_order": "none"}, "notes_on_the_results": {"notes": ["The bands are r²SCAN's, corrected by a fit to HSE06's own levels at 48 k-points. Near the edges the fit misses a point that is left out of it by about 10 meV, on average.", "The bands have a gap of 2.61 eV, against a gap of 1.64 eV in r²SCAN with spin–orbit coupling.", "Within 0.3 eV of their bottom, the conduction bands have minima at Γ (one valley).", "The sums count the calculated bands' states within 1.2 eV of the band edges, with BoltzTraP2's limit on the Fermi function's argument (fd._FD_XMAX) set to 60. For the second set, our script finds the mean squared velocity at each energy in bins of 0.005 meV, on up to eight randomly shifted k-meshes.", "BoltzTraP2 interpolated the bands from 407 k-points that symmetry leaves distinct, and misses further points near the edges by about 1 meV. The crystal's lattice planes lie up to 8.3 Å apart, so each k-point near a band edge was put on a line of 12 across the zone, at right angles to those planes. As a check, the sums were repeated with lines of half as many, and with a Fourier series that is smoother from one line to the next, each time with other random shifts. That changes the given tables of Seebeck coefficients and conductivities by 2% or less, with a coefficient's size taken as at least 86 μV/K and at most 500."]}, "run_times": {"this_property": ["r²SCAN+SOC single point with band energies, 6 runs (24 atoms, 32 k-points): from 21 s (bands at 6 k-points) to 55 s (bands at 48 k-points) on 16 vCPUs (AMD EPYC), summing to 4.0 min.", "Gaussian-process model of a hybrid's correction to the bands, 4 runs: 1 to 2 s each on 4 vCPUs (AMD EPYC), summing to 6 s.", "HSE06+SOC single point with band energies, 7 runs (24 atoms, 12 k-points, bands at 6 k-points, light settings): 75 s to 1.7 min each on 32 vCPUs, summing to 9.6 min.", "r²SCAN+SOC single point with band energies, 5 runs (24 atoms, 32 k-points, bands at 56 k-points): 62 s to 2.0 min each on 16 vCPUs (Intel Xeon), summing to 7.5 min.", "BoltzTraP2, band interpolation and Boltzmann transport, 3 runs (24 atoms, 15 bands): from 13 s (407 irreducible k-points) to 15 s (204 irreducible k-points) on 4 vCPUs (AMD EPYC), summing to 42 s.", "BoltzTraP2, band interpolation and search for valleys (24 atoms, 15 bands, 133 irreducible k-points): 2 s on 4 vCPUs (AMD EPYC).", "Together these used 8.2 vCPU-hours."]}}